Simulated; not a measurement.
{"formula": "AgBF4", "space_group": "Pnma", "property": "surface energy and band edges", "of": {"face": "(1 0 0)", "termination": "F, with Ag at 0.17 Å beneath it as cut"}, "method": {"name": "r²SCAN on a slab, with HSE06 for the band edges that are marked so", "program": "dft", "known_error": "In our tests on ten faces, ionisation energies were on average 0.4 eV off in HSE06 and 0.8 in r²SCAN, and up to 1.1 and 1.7 too low (MgO), and seven faces' affinities 0.3 and 0.4 eV off on average, and up to 0.9 and 1.2; the surface energy is untested."}, "notes": ["The cut breaks 28.4 Ag–F (2.53 to 2.90 Å) bonds per nm², for the two new faces together.", "The slab is bare and stoichiometric. A learned potential (PET-OMat) chose its cut and starting positions, from which r²SCAN relaxed it, with its middle held. A reconstruction may have been missed.", "The remaining notes are on the crystal's structure and ground state.", "r²SCAN puts Cu's and Ag's filled d levels too high, so such a compound's gap is typically 1 to 2 eV too narrow, and can close."], "values": {"surface_energy_J_per_m2": 0.28, "ionisation_energy_eV": 7.17, "electron_affinity_eV": 3.47, "ionisation_energy_hse06_eV": 8.33, "electron_affinity_hse06_eV": 2.97, "gap_at_face_eV": 3.7, "tensile_surface_stress_averaged_over_directions_N_per_m": 0.4, "outer_atoms_move_out_from_slab_middle_A": {"F": 0.19}}, "structure": {"cell": {"a": 8.016, "b": 5.25, "c": 6.709}, "sites": [["Ag", "4c", 0.1791, 0.25, 0.1675], ["B", "4c", 0.0665, 0.25, 0.6847], ["F", "4c", 0.2008, 0.25, 0.5523], ["F", "4c", 0.4153, 0.25, 0.9164], ["F", "8d", 0.0768, 0.0321, 0.8076]], "relaxed_in": "r²SCAN", "starting_structure": "a measured one from the Crystallography Open Database", "slab": {"atoms": 72, "thickness_A": 24.0, "surface_cell": {"a": 5.25, "b": 6.71, "gamma": 90.0}}}, "ground_state": {"method": "r²SCAN", "program": "dft", "energy_above_hull_meV_per_atom": 0, "magnetic_order": "none"}, "notes_on_the_results": {"notes": ["Another cut of this face gives 0.39 J/m²."]}, "run_times": {"this_property": ["The learned potential PET-OMat, first guess at the structure, which DFT may not use (24 atoms): 10 s on 4 vCPUs (AMD EPYC).", "The learned potential PET-OMat, screening and relaxations of candidate slabs, 3 runs (at most 128 atoms): from 3.6 min (1 face) to 14 min (12 faces) on 16 vCPUs (AMD EPYC), summing to 23 min.", "r²SCAN relaxation in a fixed cell, 8 runs (cell with vacuum): from 20 s (48 atoms, 8 k-points, 5 steps) to 1.7 min (144 atoms, 6 k-points, 8 steps) on 16 vCPUs, summing to 8.1 min.", "r²SCAN single point, 11 runs (cell with vacuum): from 11 s (48 atoms, 6 k-points) to 55 s (144 atoms, 6 k-points) on 16 vCPUs (AMD EPYC), summing to 4.3 min.", "r²SCAN single point, 4 runs: from 10 s (24 atoms, 36 k-points) to 22 s (48 atoms, 6 k-points, cell with vacuum) on 4 vCPUs (AMD EPYC), summing to 59 s.", "r²SCAN single point with band energies, 4 runs (cell with vacuum): from 40 s (72 atoms, 12 k-points, bands at 22 k-points) to 2.0 min (144 atoms, 6 k-points, bands at 14 k-points) on 16 vCPUs (AMD EPYC), summing to 5.0 min.", "r²SCAN single point with band energies, 2 runs (24 atoms, bands at 1 k-point): 9 s (24 k-points) and 10 s (36 k-points) on 4 vCPUs (AMD EPYC).", "HSE06 single point, 5 runs: from 14 s (24 atoms, 24 k-points) to 87 s (48 atoms, 6 k-points, cell with vacuum) on 16 vCPUs, summing to 5.0 min.", "Together these used 12 vCPU-hours.", "These runs were for 4 cuts of its faces together."]}}